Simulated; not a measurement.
{"material": "amorphous SiO₂/largely crystalline HfO₂ with an oxide layer of 75% Nd and 25% Sr", "family": "dipole layers between amorphous silica and largely crystalline hafnia", "design": {"dopant": "Nd", "codopant": "Sr", "share": 25}, "added_cations_1e14_per_cm2": {"Nd": 5.44, "Sr": 1.81}, "method": "Learned potentials made this structure. NEP89 quenched the two films, and PET-MAD relaxed them, and then, with every mass set to 25 u, melted the middle of the stack at 5000 K, held it at 3200 K for 4.5 ps, cooled it to 1400 K in 9 ps and then to 100 K, and relaxed it. r²SCAN in our DFT code at 500 eV (PAW, Γ point, dipole correction) then relaxed it for up to 12 steps, towards 0.12 eV/Å. Atoms tagged 0 stayed where the potentials put them, and those tagged 2 moved as one body. The undoped stacks' and crystalline oxides' values were calculated beforehand in our DFT code, with the same PAW files. A threshold shift is the vacuum step of a blank, which is the same stack with a layer of HfO₂, less this stack's. The learned potential is poor for open 4f shells, so it melted La in place of Nd, and only the DFT relaxation tells the two apart. There Nd is trivalent, with its 4f electrons held in the core, so their levels are left out of the gap.", "check_against_measurements": "This method missed its check: for six elements, differences between mean shifts were 0.32 V off, where 0.25 was allowed and predicting no change gives 0.44. That supports a large change's direction, and not its size. The other quantities are unchecked. No measured shift was compared for Nd. Measured with Sr alone, in other stacks: the most negative of five caps of unknown dose (Kirsch et al., Applied Physics Letters, 2008), whose shifts were 0.25 to 0.6 V in size (Sivasubramani et al., VLSI Symposium 2007).", "limits": "There is no silicon channel, gate metal or fixed charge, and the layer was put at the interface by hand. The potentials have no explicit long-range electrostatics. PET-MAD's energies favour large dipoles more than r²SCAN's do, so it probably exaggerates differences between layers. The slab's free faces can set its gap. The melt's height is fixed by an assumed volume for each oxide, which the added thickness mostly repeats.", "note": "This is one small glass. Its step scatters from glass to glass by 0.6 to 1.2 V, depending on the layer, so only the mean of many is a prediction. A state's shares are as our DFT code divides it among the atoms, and another division would give other shares.", "caution": "Some of these results are doubtful; see the notes after them.", "zero_of_the_shifts": "The blank only adds HfO₂ to HfO₂, which should shift nothing, yet its vacuum step lies 0.26 ± 0.05 V from that of the stack with no layer, for an unknown cause. So the zero of these shifts is unsure by about that much, and those from the blank were mostly more negative than the measured ones.", "threshold_shift_of_all_cells_V": {"mean": -0.916, "standard_error": 0.079, "cells": 127, "mean_from_the_stack_with_no_layer": -0.652}, "r2SCAN": {"vacuum_step_hafnia_less_silica_eV": 0.653, "slab_gap_eV": 3.394, "highest_filled_state_shares": {"O": 0.96, "Si": 0.0, "Hf": 0.04, "Nd": 0.0, "Sr": 0.0}, "lowest_empty_state_shares": {"O": 0.69, "Si": 0.23, "Hf": 0.0, "Nd": 0.04, "Sr": 0.04}, "threshold_shift_V": -2.177, "largest_force_left_eV_per_angstrom": 0.055, "dopants": {"Nd": {"effective_coordination_number": 4.95, "oxygen_bond_angstrom": 2.352, "share_of_its_oxygens_on_Si": 0.52, "share_of_its_oxygens_on_Hf": 0.48}, "Sr": {"effective_coordination_number": 5.03, "oxygen_bond_angstrom": 2.484, "share_of_its_oxygens_on_Si": 1.0, "share_of_its_oxygens_on_Hf": 0.0}}, "Si_O_Si_bridges": 40, "oxygens_on_one_Si": 16, "O_O_bonds": 0}, "structure_from_the_learned_potentials": {"cell_angstrom": [10.5, 10.5, 29.0], "elements": "O Si Si O O O Si O O O O Si O Si Si O Si Si O O O Si Si O O O O O O O O O Si O O O Si Si O O O Si O O O O Si O Si O Si O O O O Si O O Si Si O O Si Si O O Si O Si O O O Hf O O Hf O O Hf O O O Hf Hf Hf O O Hf O O Hf O O Hf O O O Hf O O O O O O Hf Hf O O O O O O O O O O O Hf Hf O O O O O O Hf Hf O O Hf O O Hf Hf Hf O O O O Hf O Hf Hf Hf O Nd Sr O O O O O Sr Nd O O O O Nd Nd Nd O Nd", "tags": "1101111001111010111110111011011110010100000000110000011001111100100100001221221122211221221112221111111221112112122212211121221222112222211112211111111111111111111", "positions_angstrom": [[1.732, 2.72, 9.278], [1.493, 7.449, 10.226], [0.545, 3.571, 8.65], [1.125, 0.299, 9.428], [10.264, 4.226, 9.87], [5.069, 3.207, 11.709], [1.724, 2.258, 13.19], [4.433, 6.752, 5.063], [5.133, 9.379, 5.559], [0.225, 8.478, 9.823], [4.864, 5.597, 9.326], [9.757, 5.543, 10.623], [10.169, 2.436, 16.287], [8.955, 9.348, 6.699], [6.818, 0.664, 14.328], [5.259, 4.156, 5.119], [9.919, 4.551, 13.501], [4.951, 0.285, 16.66], [0.625, 6.355, 11.022], [2.389, 8.595, 13.728], [5.351, 4.311, 14.022], [8.358, 6.497, 7.953], [3.415, 8.077, 12.594], [8.289, 1.31, 14.569], [1.587, 1.565, 11.668], [4.256, 7.725, 7.5], [8.862, 6.4, 9.536], [10.459, 5.812, 14.324], [6.817, 6.023, 7.876], [3.192, 2.826, 13.548], [8.772, 3.827, 14.397], [6.245, 0.074, 15.711], [6.296, 9.136, 12.078], [9.848, 2.943, 7.675], [9.446, 10.3, 7.913], [4.636, 9.134, 12.346], [4.066, 5.213, 5.497], [2.129, 1.415, 10.121], [5.896, 3.523, 7.529], [5.955, 1.586, 5.604], [10.474, 4.151, 5.386], [6.244, 3.152, 5.983], [1.408, 8.662, 7.736], [2.59, 8.597, 5.496], [10.284, 9.016, 5.774], [8.441, 7.936, 7.273], [4.814, 2.964, 13.273], [3.633, 1.005, 10.025], [6.064, 0.06, 6.217], [7.864, 3.404, 5.796], [1.165, 8.214, 6.203], [2.559, 4.74, 5.049], [1.379, 4.453, 7.552], [6.442, 9.991, 10.722], [3.905, 6.574, 12.451], [1.242, 4.994, 6.001], [0.971, 6.608, 6.032], [2.538, 6.747, 9.163], [8.744, 2.586, 15.529], [0.362, 9.634, 8.659], [7.065, 9.915, 13.312], [6.875, 4.15, 9.854], [9.262, 3.897, 6.461], [3.867, 6.323, 8.29], [2.408, 8.398, 11.184], [5.434, 0.229, 7.717], [4.122, 8.143, 5.902], [9.148, 5.078, 12.071], [6.134, 4.733, 8.59], [9.126, 5.378, 7.103], [7.634, 10.082, 6.06], [3.843, 5.244, 7.096], [3.624, 2.223, 18.459], [5.536, 7.646, 22.134], [5.535, 10.37, 21.941], [0.166, 2.238, 18.428], [9.036, 7.646, 22.133], [7.288, 5.16, 23.896], [0.264, 7.464, 18.623], [8.984, 3.408, 18.427], [9.038, 10.369, 21.941], [0.285, 2.719, 23.946], [9.036, 3.867, 23.522], [9.042, 4.822, 19.866], [7.313, 2.261, 18.562], [3.785, 5.161, 23.896], [9.034, 2.396, 22.133], [3.856, 7.417, 18.432], [3.785, 7.969, 23.948], [7.285, 2.718, 23.951], [9.039, 10.086, 19.773], [0.273, 1.016, 20.219], [5.624, 0.64, 18.164], [9.037, 9.116, 23.524], [0.286, 7.968, 23.947], [0.286, 10.411, 23.898], [3.791, 8.965, 20.01], [1.999, 4.791, 19.849], [8.98, 0.917, 18.278], [3.778, 6.253, 20.197], [7.351, 6.224, 20.288], [7.367, 8.927, 20.049], [5.632, 5.973, 18.395], [0.285, 5.161, 23.896], [2.036, 3.866, 23.522], [7.354, 7.372, 18.551], [3.697, 3.675, 20.014], [4.039, 1.629, 16.501], [7.286, 10.409, 23.898], [3.73, 1.009, 20.142], [1.886, 6.077, 18.338], [9.037, 5.12, 21.938], [5.445, 3.31, 18.246], [2.037, 10.369, 21.941], [5.536, 5.12, 21.94], [5.536, 2.395, 22.135], [7.227, 0.979, 20.242], [5.536, 3.867, 23.523], [7.285, 6.531, 22.422], [7.221, 3.679, 20.071], [0.596, 7.389, 16.512], [9.146, 6.112, 18.337], [2.036, 2.395, 22.133], [9.044, 8.626, 18.111], [3.786, 2.719, 23.948], [3.785, 1.28, 22.424], [5.472, 4.714, 19.898], [7.286, 7.968, 23.95], [2.035, 5.12, 21.939], [2.036, 9.116, 23.523], [0.332, 3.672, 19.981], [2.05, 8.624, 18.266], [0.285, 6.53, 22.421], [5.537, 9.117, 23.524], [0.284, 1.28, 22.423], [2.035, 7.647, 22.131], [3.786, 10.41, 23.899], [10.244, 9.304, 14.602], [5.613, 8.454, 18.366], [2.041, 10.072, 19.804], [0.268, 8.973, 20.031], [7.285, 1.281, 22.424], [3.785, 6.531, 22.422], [5.586, 9.932, 19.849], [0.286, 6.226, 20.33], [0.573, 9.778, 12.76], [4.494, 9.405, 9.445], [7.234, 6.79, 16.494], [7.426, 2.871, 16.461], [3.972, 9.516, 16.575], [1.366, 0.989, 14.098], [3.783, 6.345, 16.561], [5.971, 1.782, 9.908], [5.888, 5.475, 11.886], [2.016, 3.432, 18.029], [0.648, 3.497, 13.2], [1.862, 0.816, 18.149], [6.787, 7.601, 12.05], [5.889, 4.934, 16.291], [1.776, 9.762, 16.086], [9.106, 7.534, 15.433], [5.681, 1.662, 13.738], [1.841, 5.453, 16.114]]}, "structure_after_r2SCAN": {"cell_angstrom": [10.5, 10.5, 29.0], "elements": "O Si Si O O O Si O O O O Si O Si Si O Si Si O O O Si Si O O O O O O O O O Si O O O Si Si O O O Si O O O O Si O Si O Si O O O O Si O O Si Si O O Si Si O O Si O Si O O O Hf O O Hf O O Hf O O O Hf Hf Hf O O Hf O O Hf O O Hf O O O Hf O O O O O O Hf Hf O O O O O O O O O O O Hf Hf O O O O O O Hf Hf O O Hf O O Hf Hf Hf O O O O Hf O Hf Hf Hf O Nd Sr O O O O O Sr Nd O O O O Nd Nd Nd O Nd", "tags": "1101111001111010111110111011011110010100000000110000011001111100100100001221221122211221221112221111111221112112122212211121221222112222211112211111111111111111111", "positions_angstrom": [[1.738, 2.731, 9.272], [1.469, 7.434, 10.167], [0.545, 3.571, 8.65], [1.13, 0.312, 9.341], [10.245, 4.23, 9.842], [4.791, 3.245, 11.459], [1.585, 2.156, 13.125], [4.433, 6.752, 5.063], [5.133, 9.379, 5.559], [0.202, 8.489, 9.803], [4.863, 5.601, 9.318], [9.74, 5.551, 10.585], [9.932, 2.435, 16.011], [8.955, 9.348, 6.699], [6.675, 0.58, 14.042], [5.259, 4.156, 5.119], [9.784, 4.456, 13.384], [4.669, 0.243, 16.307], [0.615, 6.352, 10.982], [2.336, 8.636, 13.572], [5.253, 4.179, 13.792], [8.358, 6.497, 7.953], [3.373, 8.077, 12.477], [8.124, 1.238, 14.322], [1.46, 1.48, 11.592], [4.256, 7.725, 7.5], [8.882, 6.432, 9.504], [10.302, 5.679, 14.264], [6.817, 6.023, 7.876], [3.078, 2.688, 13.408], [8.544, 3.741, 14.122], [5.993, 0.069, 15.394], [6.283, 9.016, 11.89], [9.848, 2.943, 7.675], [9.446, 10.3, 7.913], [4.622, 9.073, 12.15], [4.066, 5.213, 5.497], [2.108, 1.404, 10.093], [5.896, 3.523, 7.529], [5.955, 1.586, 5.604], [10.474, 4.151, 5.386], [6.244, 3.152, 5.983], [1.408, 8.662, 7.736], [2.59, 8.597, 5.496], [10.284, 9.016, 5.774], [8.441, 7.936, 7.273], [4.664, 2.87, 13.013], [3.607, 0.981, 10.019], [6.064, 0.06, 6.217], [7.864, 3.404, 5.796], [1.165, 8.214, 6.203], [2.559, 4.74, 5.049], [1.379, 4.453, 7.552], [6.449, 9.894, 10.55], [3.811, 6.56, 12.344], [1.242, 4.994, 6.001], [0.971, 6.608, 6.032], [2.507, 6.707, 9.113], [8.499, 2.534, 15.275], [0.353, 9.635, 8.642], [7.012, 9.778, 13.133], [6.869, 4.16, 9.859], [9.262, 3.897, 6.461], [3.867, 6.323, 8.29], [2.391, 8.411, 11.065], [5.434, 0.229, 7.717], [4.122, 8.143, 5.902], [9.088, 5.068, 11.979], [6.134, 4.733, 8.59], [9.126, 5.378, 7.103], [7.634, 10.082, 6.06], [3.843, 5.244, 7.096], [3.352, 2.123, 18.118], [5.256, 7.513, 21.806], [5.254, 10.237, 21.612], [-0.107, 2.14, 18.112], [8.755, 7.513, 21.804], [7.007, 5.027, 23.567], [0.01, 7.368, 18.345], [8.705, 3.301, 18.135], [8.758, 10.236, 21.613], [0.004, 2.586, 23.617], [8.755, 3.734, 23.194], [8.767, 4.729, 19.539], [7.032, 2.172, 18.252], [3.504, 5.028, 23.567], [8.753, 2.262, 21.804], [3.597, 7.283, 18.149], [3.504, 7.836, 23.619], [7.005, 2.585, 23.622], [8.758, 9.986, 19.434], [-0.008, 0.898, 19.88], [5.304, 0.562, 17.835], [8.756, 8.983, 23.196], [0.006, 7.835, 23.619], [0.006, 10.278, 23.57], [3.526, 8.83, 19.702], [1.732, 4.666, 19.558], [8.699, 0.818, 17.933], [3.52, 6.115, 19.897], [7.1, 6.114, 19.945], [7.098, 8.814, 19.682], [5.367, 5.9, 18.111], [0.004, 5.028, 23.567], [1.756, 3.733, 23.194], [7.067, 7.269, 18.21], [3.417, 3.537, 19.686], [3.795, 1.608, 16.148], [7.005, 10.276, 23.57], [3.456, 0.883, 19.797], [1.654, 6.013, 18.098], [8.757, 4.987, 21.61], [5.169, 3.241, 17.909], [1.756, 10.236, 21.612], [5.256, 4.987, 21.611], [5.256, 2.262, 21.807], [6.947, 0.857, 19.901], [5.256, 3.734, 23.194], [7.005, 6.398, 22.094], [6.936, 3.567, 19.758], [0.435, 7.316, 16.271], [8.908, 6.01, 17.981], [1.756, 2.262, 21.804], [8.792, 8.514, 17.73], [3.505, 2.586, 23.62], [3.505, 1.147, 22.095], [5.192, 4.596, 19.582], [7.006, 7.835, 23.621], [1.754, 4.987, 21.611], [1.755, 8.983, 23.195], [0.072, 3.554, 19.648], [1.808, 8.541, 17.972], [0.004, 6.397, 22.093], [5.256, 8.984, 23.196], [0.004, 1.147, 22.094], [1.755, 7.514, 21.803], [3.505, 10.277, 23.57], [10.044, 9.126, 14.293], [5.328, 8.369, 18.015], [1.779, 9.977, 19.481], [-0.013, 8.874, 19.71], [7.004, 1.148, 22.096], [3.505, 6.398, 22.093], [5.302, 9.822, 19.51], [-0.0, 6.101, 20.009], [0.539, 9.712, 12.56], [4.422, 9.399, 9.417], [6.968, 6.666, 16.154], [7.16, 2.813, 16.162], [3.72, 9.468, 16.19], [1.193, 0.882, 14.004], [3.55, 6.144, 16.263], [5.947, 1.752, 9.935], [5.719, 5.418, 11.812], [1.751, 3.375, 17.663], [0.532, 3.415, 13.115], [1.596, 0.729, 17.804], [6.739, 7.48, 11.831], [5.599, 4.862, 16.039], [1.518, 9.59, 15.842], [8.951, 7.425, 15.288], [5.608, 1.55, 13.262], [1.549, 5.264, 15.964]]}, "notes_on_the_results": {"known_limit": "Where our DFT code holds a lanthanide's 4f shell in the core, it uses pslibrary's PAW files with an added f projector. That projector was set by agreement with VASP, so a repeat in VASP isn't wholly independent. "}, "run_times": ["melt and quench of 2 cells with the learned potential PET-MAD, 64 runs (163 atoms): 2,033 to 6,012 s each on 4 vCPUs (AMD EPYC, Intel Xeon).", "r²SCAN relaxation in our DFT code, 127 runs (163 atoms): 137 to 803 s each on 16 vCPUs (AMD EPYC, Intel Xeon).", "HSE06 single point in our DFT code, 4 runs (163 atoms): 498 to 912 s each on 16 vCPUs (AMD EPYC, Intel Xeon)."]}